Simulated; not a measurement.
{"formula": "CrIrGa2", "space_group": "Fm-3m", "property": "orbital make-up of the electronic states", "method": {"name": "r²SCAN, with Löwdin's projections of the states", "program": "our DFT code", "known_error": "In our tests on 61 crystals, our DFT code and VASP agreed within 0.05 eV on a centre and 1 point on a share nine times in ten, but another choice of orbitals often changes a share by 10 to 60% of itself, and typically moves a centre by 0.1 eV, or by 0.3 for an early metal's d and 0.7 for a metal's p."}, "notes": ["Our DFT code projects the states on free atoms' orbitals, made orthogonal by Löwdin's method, and our own script averages over energy, so counts and shares are approximate.", "A shell's centre is the mean energy of the middle 80% of its filled states, over all its element's atoms, and its marks are the means around their 10% and 90% points. Its count includes its share of the bonds, so a formally empty shell has one too.", "Energies are from the Fermi level, and states are counted down to −12 eV, or −17 for Cr 3d, Ga 4s and Ga 4p. A shell may have gaps between its marks, so its centre is a mean and needn't be a level. Weight in a distant band can pull a mark far out, and the centre too.", "Densities of states are of both spins, and are converged to about 5%, except beside narrow peaks and in dips. Those at the Fermi level are averaged over about 0.1 eV, so beside a steep edge they take in its tail.", "The rest of the states lies in shells that aren't named, such as most elements' outer s, or in no orbital, as between the atoms. Most metals' empty p shells aren't projected on, so their neighbours' counts and shares take in part of that weight.", "These states are calculated without spin–orbit coupling, which would split Ir 5d.", "The remaining notes are on the crystal's structure and ground state.", "r²SCAN puts the magnetic metals Cr, Fe and Co too low in energy beside many of their compounds, so one that has been made can seem unstable, most of all where that element is among its competing phases.", "r²SCAN can give a metal moments that are too large, or that the real one lacks, and can choose the wrong order."], "values": {"filled_shells": {"Cr 3d": {"electrons_per_atom": 5.1, "centre_eV": -2.7, "lower_mark_eV": -5.7, "upper_mark_eV": -1.2}, "Ir 5d": {"electrons_per_atom": 8.1, "centre_eV": -3.57, "lower_mark_eV": -6.1, "upper_mark_eV": -1.7}, "Ga 4s": {"electrons_per_atom": 1.0, "centre_eV": -8.19, "lower_mark_eV": -10.8, "upper_mark_eV": -3.7}, "Ga 4p": {"electrons_per_atom": 2.2, "centre_eV": -4.89, "lower_mark_eV": -9.2, "upper_mark_eV": -1.6}}, "states_at_the_fermi_level_per_eV_per_atom": 0.43, "mean_states_per_eV_per_atom_in_ranges_from_the_fermi_level": {"−1.5 to 0 eV": 0.27, "−0.3 to 0 eV": 0.28, "0 to 0.3 eV": 0.49, "0 to 1.5 eV": 0.68}, "shares_at_the_fermi_level_percent": {"Cr 3d": 44, "Ir 5d": 26, "Ga 4p": 15, "Ga 4s": 7, "the rest": 7}, "states_at_the_fermi_level_per_eV_per_atom_of_its_element": {"Cr 3d": 0.76, "Ir 5d": 0.45, "Ga 4s": 0.063, "Ga 4p": 0.13}}, "structure": {"cell": {"a": 6.081}, "sites": [["Cr", "4a", 0, 0, 0], ["Ir", "4b", 0.5, 0.5, 0.5], ["Ga", "8c", 0.25, 0.25, 0.25]], "relaxed_in": "r²SCAN", "starting_structure": "a calculated one from the Alexandria database"}, "ground_state": {"method": "r²SCAN", "program": "our DFT code", "energy_above_hull_meV_per_atom": 34, "magnetic_order": "ferromagnetic"}, "notes_on_the_results": {"notes": ["Within 1.5 eV of the Fermi level the density of states, per eV and atom and averaged over about 0.1 eV, is highest (1.11) at +1.35 eV. Within 1.5 eV of the Fermi level it is lowest (0.19) at −0.40 eV."]}, "run_times": {"this_property": ["Our DFT code, r²SCAN single point with density of states (4 atoms, 10×10×10 k-mesh, 19×19×19 k-mesh for the density of states, spin-polarised): 45 s on 4 vCPUs (Intel Xeon)."]}}